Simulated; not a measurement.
{"fragment": "CH2CH2I", "formula": "C2H4I", "covered_by": "Cl*, 6 in the cell, or 6.0 a nm²", "face": "Rh(111)", "about": "Part of a network of reactions for the thermal atomic layer deposition of Rh on itself. The slab was cut from the crystal at rev-vdW-DF2's lattice (a = 3.811 Å), and is 6.6 Å thick, with its lowest 50% of atoms held. In rev-vdW-DF2's tests of this slab with Cl, CO and an adatom, a finer k-mesh than the energies' moved an energy of adsorption by up to 0.01 eV (0.6%), a wider cell (where the site was the same) by 0.04 eV (2.1%), and more held layers by 0.06 eV (3.0%), where the percentages are of those energies' mean size. The clean slab has no moment in rev-vdW-DF2, but r²SCAN+rVV10 has a magnetic state that is 3 meV an atom lower, which isn't used.", "method": "Plane-wave PAW DFT in our DFT code. rev-vdW-DF2 made the structures and vibrations, from starts that learned potentials proposed, and r²SCAN+rVV10, optB88-vdW and RPBE are single points on those structures. optB88-vdW is close kin to rev-vdW-DF2, so their agreement shows little. RPBE has no dispersion, so it binds large fragments too weakly, to the slab and to each other. A star marks what is adsorbed. Energies are electronic, with no zero-point energy unless they say so. PET-MAD ran with D3 dispersion. The slab is Rh64, with its lowest 32 atoms held, in a cell of 1.01 nm² by 25 Å, with a dipole correction. Its k-mesh is 2×2 shifted for structures and 3×3 shifted for energies, which are extrapolated from a Gaussian smearing of 0.2 eV. Each energy had a search for lower electronic states. rev-vdW-DF2's also tested for a magnet, and the other methods have spin only where it found one. In a bond or a structure the slab's atoms are marked (s) and the layer's (l), and z is from the slab's highest atom under the layer alone. Atoms count as bonded within 1.22 times the sum of their covalent radii plus 0.1 Å, and hollows of different stacking aren't told apart. Wavenumbers are with the slab held still, so by the reduced mass the stretch of a bond to one of its atoms is too low, by up to about half where that atom is much the lighter. The layer is held still too, so the stretch of a heavy atom's bond to one of its light atoms can be several times too low. The layer's copies are spectators, and whatever the equation names is added to them. Every structure has that same count, which stay whole on the slab but are arranged anew, and its energy is taken against the layer alone, as its own search arranged it, which needn't be the lowest way. What is added can squeeze the spectators into the rest of a small cell, which can cost more than on a wide face at this coverage. Only a metal atom that is added, bare or in a complex, may bond to spectators, and not if one of its ligands is their like. Any other bond to one counts as another species, and so as another step. Whether such a layer would form, or last at a process's temperature, isn't tested here.", "the_layer_alone_in_rev-vdW-DF2": {"copies_by_their_bonds": {"Cl to 3 Rh": 4, "Cl to 2 Rh": 2}}, "known_errors": ["Against 9 binding energies of H, O and small molecules on Ru, Rh and Ir, derived from measurements, the mean absolute error was 0.33 eV (29% of the mean size) in rev-vdW-DF2, 0.49 (43%) in r²SCAN+rVV10, 0.33 (29%) in optB88-vdW and 0.29 (25%) in RPBE. In rev-vdW-DF2, all of them were too strong. RPBE's error is mostly that of NH₃ and two alkanes, which it binds too weakly or not at all. In rev-vdW-DF2, 7 differences between them of over 0.2 eV (0.61 on average) were 25% off, and 100% had the right sign. So rev-vdW-DF2 missed our pass mark (0.2 eV and 25%, with differences under 50% off and 85% right in sign). Trends between faces are barely tested. No measured case had a halogen, a precursor or a large ligand, or was on Mo or a compound.", "That check is of clean faces. Among spectators only two values were checked, water's binding among O on Ru and CO's barrier to burning among O on Rh (with 0.44 of a layer, against the measured 0.5), and the mean absolute error was 0.18 eV (20% of the mean size) in rev-vdW-DF2, 0.33 (37%) in r²SCAN+rVV10, 0.18 (21%) in optB88-vdW and 0.27 (30%) in RPBE. These are too few for a pass.", "A lower arrangement may exist. A fragment that is no step's reactant has seldom had such a start.", "Of 161 random states and tops on covered faces, a search twice as long from another seed found one lower by over 0.1 eV for 29 (18%), by 1.12 eV at most, and only a higher one for 25. It found one for 1 of the 2 that had none.", "In 14 random cases with no spin in the narrower cells, VASP's r²SCAN+rVV10 gave the saddles' heights over their two ends within 0.008 eV of this program's on average (1.0% of their mean size), and 0.04 eV at worst."], "search": "The learned potential PET-MAD relaxed 72 starts, and then 32 changes to the lowest. Some were set aside, as it broke up (16 starts); it bonded to a spectator (9 starts). Another learned potential relaxed the lowest again. DFT relaxed 5 of the proposed structures.", "reaction": "2 CH4(g) + HI(g) → CH2CH2I* + 2.5 H2(g)", "its_energy_eV": {"covered": {"rev-vdW-DF2": 1.15, "r²SCAN+rVV10": 1.17, "optB88-vdW": 1.05, "RPBE": 2.85, "range": "1.80 eV, 116% of their mean size (0.12 eV without RPBE)", "signs": "agree"}}, "in_rev-vdW-DF2": {"bonded": "C to 1 Rh; I to 1 Rh", "bonds_to_the_slab_Å": {"C1–Rh(s)": [2.12], "I7–Rh(s)": [2.66]}, "own_bonds_Å": {"C1–H2": 1.1, "C1–H3": 1.1, "C1–C4": 1.5, "C4–H5": 1.1, "C4–H6": 1.09, "C4–I7": 2.19}, "bader_charge_e": 0.17, "bader_charges_e": {"C1": -0.11, "H2": 0.01, "H3": 0.03, "C4": -0.15, "H5": 0.04, "H6": 0.07, "I7": 0.27}, "work_function_eV": {"the_layer_alone": 5.45, "with_it": 5.05}, "wavenumbers_cm-1": "51 76 103 172 232 305 402 471 645 790 992 996 1054 1128 1208 1373 1399 2919 2942 2972 3056", "to_the_nearest_spectators_Å": ["H6–Cl(l) 2.48", "H3–Cl(l) 2.67", "H3–Cl(l) 2.91"], "structure_Å": "C1 0.00 0.00 2.15; H2 0.73 0.81 2.29; H3 0.51 -0.95 2.37; C4 -1.15 0.16 3.09; H5 -0.83 0.28 4.13; H6 -1.91 -0.63 3.02; I7 -2.20 2.03 2.68; Rh(s) -0.51 -0.08 0.10; Rh(s) -1.92 2.21 0.04; Cl(l) -4.06 -1.30 1.99; Cl(l) -0.73 -3.26 1.85; Cl(l) 3.37 -0.87 1.83"}, "notes": ["On the clean face it relaxed to C2H4* + I*."], "run_times": ["a search for a fragment's layers with the learned potential PET-MAD (80 atoms): 1,320 s on 16 vCPUs (AMD EPYC).", "anneals by molecular dynamics, and relaxations with a learned potential, and not DFT (70 atoms): 82 s on one shared H100.", "relaxations with a learned potential, and not DFT, 2 runs (70 to 77 atoms): 1 s each on one shared H100.", "rev-vdW-DF2 relaxation of a slab in our DFT code, 9 runs (70 to 77 atoms): 43 to 197 s each on 16 vCPUs (AMD EPYC, Intel Xeon).", "rev-vdW-DF2 single point on a slab in our DFT code, with a search for lower electronic states, 5 runs (70 to 77 atoms): 23 to 378 s each on 16 vCPUs (AMD EPYC).", "a search for a fragment's poses with the learned potential PET-MAD (71 atoms): 422 s on 16 vCPUs (AMD EPYC).", "a search for a fragment's poses among spectators with the learned potential PET-MAD (77 atoms): 463 s on 16 vCPUs (Intel Xeon).", "r²SCAN+rVV10 single point on a slab in our DFT code, with a search for lower electronic states, 2 runs (70 to 77 atoms): 138 to 150 s each on 16 vCPUs (AMD EPYC).", "optB88-vdW single point on a slab in our DFT code, with a search for lower electronic states, 2 runs (70 to 77 atoms): 42 to 162 s each on 16 vCPUs (AMD EPYC, Intel Xeon).", "RPBE single point on a slab in our DFT code, with a search for lower electronic states, 2 runs (70 to 77 atoms): 34 to 52 s each on 16 vCPUs (AMD EPYC).", "rev-vdW-DF2 force constants of an adsorbate by finite differences in our DFT code, 2 runs (77 atoms): 347 to 394 s each on 16 vCPUs (AMD EPYC)."]}